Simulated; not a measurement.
{"formula": "La8CoIr3", "space_group": "R-3m", "property": "orbital make-up of the electronic states", "method": {"name": "r²SCAN+rVV10, with Löwdin's projections of the states", "program": "our DFT code", "known_error": "In our tests on 61 crystals, our DFT code and VASP agreed within 0.05 eV on a centre and 1 point on a share nine times in ten, but another choice of orbitals often changes a share by 10 to 60% of itself, and typically moves a centre by 0.1 eV, or by 0.3 for an early metal's d and 0.7 for a metal's p."}, "notes": ["Our DFT code projects the states on free atoms' orbitals, made orthogonal by Löwdin's method, and our own script averages over energy, so counts and shares are approximate.", "The values leave out spin–orbit coupling.", "The remaining notes are on the crystal's structure and ground state.", "r²SCAN puts the magnetic metals Cr, Fe and Co too low in energy beside many of their compounds, so one that has been made can seem unstable, most of all where that element is among its competing phases."], "caution": "Some of these results are doubtful; see the notes after them.", "values": {"filled_shells": null, "shares_at_the_fermi_level_percent": null}, "structure": {"cell": {"a": 8.554, "c": 17.407}, "sites": [["La", "6c", 0, 0, 0.2516], ["La", "18h", 0.1626, 0.8374, 0.0819], ["Co", "3a", 0, 0, 0], ["Ir", "9e", 0.5, 0, 0]], "relaxed_in": "r²SCAN+rVV10", "starting_structure": "a calculated one from the Alexandria database"}, "ground_state": {"method": "r²SCAN+rVV10", "program": "our DFT code", "energy_above_hull_meV_per_atom": 63, "magnetic_order": "ferromagnetic"}, "notes_on_the_results": {"notes": ["A run for this analysis departs from the ground state's: a moment differs by 1.19 μB. So one of the two isn't converged, or they are in different states. For that reason its figures, which follow, don't count as the crystal's values. Filled states per atom, of the shells that this analysis covers, with their centre, and in brackets their mean energies around the 10% and the 90% mark: La 5d, 2.2 electrons at −1.93 eV (−3.44 to −0.25); La 4f, 0.2 electrons at −2.05 eV (−3.23 to −0.28); Co 3d, 8.0 electrons at −1.54 eV (−1.84 to −1.25); Ir 5d, 7.9 electrons at −2.85 eV (−3.42 to −2.25). Energies are from the Fermi level, and states are counted down to −12 eV, or −17 for La 5d. A shell may have gaps between its marks, and a little weight in a distant band can pull either one far out. The d shell of La is wide enough to take in part of its neighbours' states, so its count can be too high. The f shell of La is empty in the free atom, so what is counted in it is mixed in from other states, and depends much on the projection.", "A run for this analysis departs from the ground state's: a moment differs by 1.19 μB. So one of the two isn't converged, or they are in different states. For that reason its figures, which follow, don't count as the crystal's values. States at the Fermi level, per eV and per atom of each element: La 5d 0.982, La 4f 0.083, Co 3d 0.187 and Ir 5d 0.118. So the states there are 72% La 5d, 6% La 4f, 2% Co 3d, 3% Ir 5d and 17% in other orbitals. The d shell of La is wide enough to take in part of its neighbours' states, so its share can be too high. The f shell of La is empty in the free atom, so its share depends much on the projection. All the states, of both spins, per eV and atom: 0.911 at the Fermi level. Below it they average 0.812 over 0.3 eV and 0.810 over 1.5 eV, and above it 1.069 and 1.160. Within 1.5 eV of the Fermi level, and averaged over about 0.1 eV, that density is highest (2.11) at the lower end of that range. It is lowest (0.56) at −0.45 eV.", "The remaining notes are on the crystal's structure and ground state.", "The crystal's strongest bonds, judged by their lengths, formed layers before its relaxation, and now form a three-dimensional network.", "DFT often gives a metal weak moments that the real one lacks, so this one's may not be real."]}, "run_times": {"this_property": ["Our DFT code, r²SCAN+rVV10 single point with density of states, 2 runs (12 atoms, 10×10×10 k-mesh for the density of states, spin-polarised): 2.0 min (5×5×5 k-mesh) and 6.0 min (8×8×8 k-mesh) on 16 vCPUs (AMD EPYC).", "Our DFT code, r²SCAN+rVV10 single point with density of states (12 atoms, 8×8×8 k-mesh, 10×10×10 k-mesh for the density of states, spin-polarised): 4.7 min on 32 vCPUs (AMD EPYC).", "Together these used 4.6 vCPU-hours."]}}